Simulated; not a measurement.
{"formula": "Bi4Ta2O11", "space_group": "P-1", "property": "point defect", "of": {"defect": "Sn on Bi's site", "site": ["Bi", "2i", 0.0679, 0.0488, 0.3169]}, "method": {"name": "r²SCAN supercell at one k-point, searched from several starting structures in PBEsol, relaxed in VASP, given its energies by single points in our DFT code, corrected for its size, and set against HSE06's band edges", "program": "VASP 6.6.1 for the supercells' structures, with our DFT code for their energies, our DFT code for the band edges and the permittivity, and pydefect 0.10.1 for the correction", "known_error": "Twenty donors' levels were 0.15 eV from measured ones on average, but the seven deeper than 0.1 eV were 0.4 off and the worst 1.4; formation energies were 0.5 eV off for Schottky and Frenkel pairs, nearly all in halides, and a like calculation of neutral oxygen vacancies was 0.8 eV off. All those tests but the oxygen vacancies' had VASP's energies for the supercells, and not our DFT code's. The cells weren't relaxed again in our DFT code, which would usually change the energies only slightly. A capture's relaxation and emission peak are more sensitive to that."}, "notes": ["Only the nearest neighbours are listed, so longer bonds may be left out. In such a compound of Bi and Ta, HSE06's gap may be too wide as well as too narrow, and the levels' depths err with it. The edges' error also passes into the formation energies of charged states, and of those with a shallow or localised carrier.", "The remaining notes are on the crystal's structure and ground state.", "With spin–orbit coupling a gap in r²SCAN is usually too narrow, so it needn't be nearer the real one than the gap without."], "caution": "The crystal's structure or ground state is in some doubt; see the notes after the results.", "values": {"host_band_gap_eV": 4.06, "stable_charges": [1, -1], "transition_levels": [{"charges": "+1/-1", "above_valence_band_eV": 1.73, "below_conduction_band_eV": 2.33}], "formation_energy_with_fermi_level_at_valence_band_top_eV": {"+1": -0.13, "0": 1.93, "-1": 3.32}, "formation_energy_with_fermi_level_in_mid_gap_eV": 1.29, "growth_for_these_energies": {"favours_the_defect": "most", "chemical_potentials_from_elements_at_0_K_eV": {"Sn": -1.33, "Bi": 0.0}, "in_equilibrium_with": ["elemental Bi", "solid BiTaO₄ from the Materials Project", "solid Bi₂Sn₂O₇ from OQMD"]}, "capture_of_a_carrier": {"charge_before": 0, "captures": "electron", "zero_phonon_line_eV": 2.67, "relaxation_energy_eV": 0.96, "mean_phonon_energy_meV": 53, "huang_rhys_factor": 18.0, "classical_barrier_to_nonradiative_capture_eV": 0.76, "emission_peak_if_radiative_eV": 1.71, "emission_width_at_300_K_eV": 0.6}}, "structure": {"cell": {"a": 6.613, "b": 7.668, "c": 9.942, "alpha": 79.01, "beta": 89.57, "gamma": 89.87}, "sites": [["Bi", "2i", 0.0679, 0.0488, 0.3169], ["Bi", "2i", 0.1096, 0.5459, 0.3317], ["Bi", "2i", 0.2491, 0.8732, 0.023], ["Bi", "2i", 0.2644, 0.3749, 0.0196], ["Ta", "2i", 0.4105, 0.2024, 0.6906], ["Ta", "2i", 0.4155, 0.703, 0.6865], ["O", "2i", 0.0408, 0.0875, 0.1049], ["O", "2i", 0.0947, 0.6131, 0.118], ["O", "2i", 0.1316, 0.2576, 0.651], ["O", "2i", 0.1315, 0.6565, 0.673], ["O", "2i", 0.2832, 0.2691, 0.2623], ["O", "2i", 0.2862, 0.8542, 0.2629], ["O", "2i", 0.3428, 0.9464, 0.713], ["O", "2i", 0.3884, 0.1754, 0.8947], ["O", "2i", 0.4123, 0.6335, 0.9014], ["O", "2i", 0.4821, 0.4537, 0.685], ["O", "2i", 0.4941, 0.7823, 0.4998]], "relaxed_in": "r²SCAN", "starting_structure": "a calculated one from the Materials Project"}, "ground_state": {"method": "r²SCAN", "program": "our DFT code", "energy_above_hull_meV_per_atom": 0, "magnetic_order": "none"}, "notes_on_the_results": {"notes": ["Charges from +1 to −1 were calculated, in a supercell of 68 atoms whose images lie 10.1 Å apart. There, at one mean-value k-point, away from Γ, VASP relaxed nine defect structures with PBEsol, and then, with r²SCAN, the best at each charge that the defect held. A relaxation stops, often at its first step in the second functional, once it is predicted to gain under 4 meV more in the first or 8 meV in the second, and that gain is counted. One that runs out of steps may have up to 50 meV left. The size correction (after Kumagai and Oba) uses a static permittivity of 33 to 89 by axis. Of three sites it is on the one that is lowest at a charge of −1, by 0.69 and 0.70 eV in PBEsol. Its other charges were started only there, and on another site its levels may differ. Of the four sites that Bi has, only three were calculated.", "Aligned by the mean electrostatic potential, HSE06's valence-band top lies 0.52 eV below r²SCAN's, and its conduction-band bottom 0.25 eV above r²SCAN's, whose gap is 3.29 eV with the supercell's settings. These values leave out spin–orbit coupling, which narrows the ground state's gap by 0.38 eV. Unless it is said below, a deep level stays put while those edges move, so its depth changes by that edge's shift.", "The formation energies and levels are from single points in our DFT code with r²SCAN, at the same k-point, on the structures that VASP relaxed: the perfect cell's and the defect's at charges of +1, 0 and −1. The elements' energies are our DFT code's too, as the chemical potentials are. The structures, the spins, the orbitals that decide which states count and the relaxation that follows a capture are VASP's. So are r²SCAN's own gap and band edges above, and the energy by which the perfect crystal traps a carrier, which therefore compares only roughly with the energies here.", "The level (+1/−1) takes more than one electron at once (negative U), and there the charge 0 lies 0.34 eV higher.", "At a charge of −1, it has 3 O at 2.12 to 2.17 Å, where Bi had 3 O at 2.08 to 2.21 Å. At a charge of +1, it has 5 O at 1.98 to 2.08 Å, where Bi had 3 O at 2.08 to 2.21 Å, and lies 0.3 Å off the site, and 3 O atoms have moved 0.7 to 0.8 Å off their sites.", "At a charge of 0 the defect can capture an electron from the conduction-band bottom, which frees 2.67 eV. The atoms then move, by 3.1 amu^½ Å in mass-weighted distance, and give 0.96 eV to phonons, so the emission peaks at 1.71 eV. Of that relaxation, 0.31 eV is the correction for the cell's size, mostly for the ions' polarisation beyond it. The motion and its forces are only those within the cell. By the forces that set off that motion, the phonons' mean energy is 53 meV, and so the Huang–Rhys factor is 18. That makes the band 0.53 eV wide at half its height in the cold, and 0.60 eV at 300 K. The two states' parabolas cross 0.76 eV up, which is the classical barrier to capture without light. Any error in HSE06's gap passes into these energies. This capture is at the level (0/−1), 1.39 eV above the valence-band top and 2.67 eV below the conduction-band bottom. That isn't among the levels above, since the state at a charge of 0 misses being stable by 0.34 eV where it comes nearest. In that state, with one unpaired electron and 42% of the atoms' spin on one Sn, it has 3 O at 2.01 to 2.12 Å, where Bi had 3 O at 2.08 to 2.21 Å. Stiff modes rule the phonons' mean energy, so the Huang–Rhys factor is a lower bound. The electron is taken from its band's edge, though by this method it first traps itself in this crystal, by 0.51 eV, which would lower the zero-phonon line by as much. In our tests in GaN, this method's emission peaks were 0.15 to 0.9 eV too low.", "O₂ is taken as no richer than at 1000 K and 1 bar, and all else is at 0 K. With the Fermi level less than 0.13 eV above the valence-band top, or less than 0.73 eV below the conduction-band bottom, its energy is below zero, so it would form until it had pushed the Fermi level back.", "The remaining notes are on the crystal's structure and ground state.", "The ground state's band edges weren't searched for again with spin–orbit coupling, so its gap with that may be too wide.", "Without spin–orbit coupling, a wide gap in r²SCAN of an oxide of Bi is typically within about 10% of the measured edge of absorption."]}, "run_times": {"this_property": ["Our DFT code, r²SCAN single point (34 atoms, 18 k-points): 9 s on 16 vCPUs (AMD EPYC).", "Our DFT code, r²SCAN single point, 4 runs (68 atoms, 1 k-point): from 26 s (charged cell) to 2.0 min (spin-polarised) on 4 vCPUs (Intel Xeon), summing to 4.2 min.", "Our DFT code, HSE06 single point with band energies (34 atoms, 18 k-points, bands at 2 k-points): 4.4 min on 16 vCPUs (AMD EPYC).", "Our DFT code, r²SCAN single point with band energies (34 atoms, 48 k-points, bands at 4 k-points): 16 s on 16 vCPUs (AMD EPYC).", "Our DFT code, r²SCAN DFPT Γ-point phonons, permittivity and Born charges with their ground state (34 atoms, 18 k-points, further k-points of its own for the field's response): 2.5 min on 16 vCPUs (AMD EPYC).", "pydefect, finite-size charge corrections, 10 runs: 1 to 4 s each on 4 vCPUs (AMD EPYC), summing to 25 s.", "Its runs, timed or not, include those on the perfect crystal, and any on an element, but not those behind its hull of competing phases."]}}